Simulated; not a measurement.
{"formula": "KAg2SbS4", "space_group": "I-42m", "property": "an insulator's quasiparticle gap, as photoemission measures it", "method": {"name": "G₀W₀, starting from the crystal as relaxed in r²SCAN+rVV10", "program": "dft", "settings": {"start": "PBE"}, "as_run": ["G₀W₀ from PBE, by the DFT code, on the structure that r²SCAN+rVV10 relaxed in the DFT code, with the screening's full dependence on frequency and without spin–orbit coupling or phonons."], "by_quantity": ["band gap, least direct gap: G₀W₀ from PBE"], "in_general": "One step of many-body perturbation theory corrects a starting functional's band edges for screened exchange and correlation. Excitons, phonons and spin–orbit coupling, which usually lower absorption edges, are left out. Started from r²SCAN it averaged 0.1 eV above 24 simple solids' measured gaps, and started from HSE06 0.3, scattering by 0.2. Those tests extrapolated the basis, where this calculation takes the DFT code's correction for it, and their errors needn't hold where compact d or f levels form a band edge. The DFT code calculates the quasiparticle levels. Our own scripts extrapolate them in k-points, apply the DFT code's correction for the incomplete basis, interpolate the corrections onto the crystal's denser bands, and for heavy atoms may estimate spin–orbit coupling from its effect in r²SCAN.", "caveats": ["One step of GW depends on its start. From PBE it usually leaves gaps too narrow, most with shallow filled d levels, or where it more than doubles PBE's gap."]}, "notes": ["G₀W₀ from PBE, by the DFT code, on the structure that r²SCAN+rVV10 relaxed in the DFT code, with the screening's full dependence on frequency and without spin–orbit coupling or phonons."], "caution": "Some of these results are doubtful; see the notes after them.", "structure": {"cell": {"a": 6.865, "c": 8.349}, "sites": [["K", "2a", 0, 0, 0], ["Ag", "4d", 0, 0.5, 0.25], ["Sb", "2b", 0, 0, 0.5], ["S", "8i", 0.1996, 0.1996, 0.3409]], "relaxed_in": "r²SCAN+rVV10", "starting_structure": "a measured one from the Crystallography Open Database"}, "values": {"band_gap_by_G₀W₀_from_PBE_in_eV": 1.36, "least_direct_gap_by_G₀W₀_from_PBE_in_eV": 2.29, "excess_of_the_least_direct_gap_over_the_band_gap_by_G₀W₀_from_PBE_in_eV": 0.93}, "notes_on_the_results": {"notes": ["Band gap by G₀W₀: 1.36 eV, indirect, from the zone-boundary point k = (0, 0, 1) to Γ. The least direct gap is 2.29 eV, at the zone-boundary point k = (0, 0, 1). Here k is in the reciprocal axes of the conventional cell.", "In PBE, G₀W₀'s two edge states lie 0.24 eV apart. With bare exact exchange in place of PBE's exchange and correlation they would lie 7.1 eV apart, so screening takes back 5.7 eV. The quasiparticles' weights Z are 0.74 at the top and 0.77 at the bottom.", "Convergence: 64 k-points, with the screening and the empty bands cut off at 100 eV, give an unconverged 1.05 eV between the final edge states. Extrapolating the mesh, from 32 and 64 points, changes that by +0.01 eV. The DFT code's own correction for the incomplete basis, taken from two further runs on that finer mesh, one without it and one with it and with the program's own choice of bands and screening cutoff, changes those states' separation by +0.31 eV. The numerical error is about ±0.25 eV, mostly from the basis. That error's share from the basis isn't measured for this crystal, but is taken as 40% of the correction, and at least 0.25 eV.", "So narrow a gap in PBE screens too strongly, and one step of GW from it is unreliable. The compact d levels of Ag converge very slowly with the basis in GW, so where they form a band edge, the gap rests on the DFT code's correction for that basis, and may be off by a few tenths of an eV. Spin–orbit coupling changes r²SCAN's gap by under 0.02 eV."], "on_the_method": {"caveats": ["So narrow a gap in PBE screens too strongly, and one step of GW from it is unreliable. The compact d levels of Ag converge very slowly with the basis in GW, so where they form a band edge, the gap rests on the DFT code's correction for that basis, and may be off by a few tenths of an eV.", "The numerical error is about ±0.25 eV, mostly from the basis. That error's share from the basis isn't measured for this crystal, but is taken as 40% of the correction, and at least 0.25 eV."], "uncertainty_of_the_calculation": {"band gap": "0.25 eV"}}}, "run_times": {"this_calculation": ["G₀W₀@PBE quasiparticle energies with their ground state (8 atoms, 32 k-points, 490 bands, 100 eV screening cutoff): 4.5 min on 4 vCPUs (Intel Xeon).", "G₀W₀@PBE quasiparticle energies with their ground state (8 atoms, 4×4×4 k-mesh, 490 bands, 100 eV screening cutoff): 2.9 min on 16 vCPUs (AMD EPYC).", "G₀W₀@PBE quasiparticle energies without the basis correction, with their ground state (8 atoms, 4×4×4 k-mesh, 490 bands, 100 eV screening cutoff): 2.6 min on 4 vCPUs (Intel Xeon).", "G₀W₀@PBE quasiparticle energies with the basis correction, with their ground state (8 atoms, 4×4×4 k-mesh, 292 bands, 100 eV screening cutoff): 89 s on 4 vCPUs (Intel Xeon).", "r²SCAN+rVV10 single point with band energies (8 atoms, 5×5×5 k-mesh, bands at 8 k-points): 13 s on 4 vCPUs (Intel Xeon).", "r²SCAN single point, 2 runs (8 atoms): 14 s (75 k-points) and 22 s (192 k-points) on 4 vCPUs (Intel Xeon).", "r²SCAN single point with band energies, 2 runs (8 atoms, 5×5×5 k-mesh): 11 s (bands at 6 k-points) and 28 s (bands at 66 k-points) on 4 vCPUs (Intel Xeon).", "r²SCAN+SOC single point with band energies (8 atoms, 72 k-points, with a search for the band edges over many further k-points): 51 s on 16 vCPUs (Intel Xeon).", "Together these used 1.7 vCPU-hours."]}}